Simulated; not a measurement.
{"formula": "CrN", "space_group": "Fm-3m", "property": "the electronic and static permittivities, Born charges and optical vibrations at Γ", "method": {"name": "the dielectric response, starting from the crystal as relaxed in r²SCAN+D3", "program": "our DFT code", "run_in": "PBEsol+U", "as_run": ["Perturbation theory here doesn't take r²SCAN+D3 with spin, so the crystal was relaxed again in PBEsol+U, with a U of 2.8 eV on Cr. Its cell is then 1.2% larger, and its gap on the k-mesh is 0.32 eV."], "in_general": "Perturbation theory gives the electronic permittivity and Born charges, without dispersion corrections. Where it can't take the ground state's functional, the crystal is relaxed in another. Harmonic vibrations give the ions' part. Against measurements, r²SCAN's electronic permittivity was typically 5% off (HSE06's 2%), at worst 31% high or 66% low, and the top frequency 3%. Across 120 crystals, r²SCAN's static permittivity was typically 4% off below 20, and 21% above. Our DFT code gives the electrons' response and force constants. A repeat uses VASP. Our own scripts take slopes where VASP gives only forces or Berry phases, impose symmetry and sum rules, find the modes, and apply Gonze and Lee's formulas.", "caveats": ["In our tests on other crystals, without a U, PBEsol's electronic permittivity was typically 10% above measurement, and more at narrow gaps."]}, "notes": ["Our DFT code calculated the response to a field and the vibrations at Γ by perturbation theory in PBEsol+U, for the relaxed crystal, in its magnetic order and averaged over that order's domains."], "values": {"electronic_permittivity": 20.28, "static_permittivity": 51.8, "refractive_index": 4.503, "birefringence": 0, "lowest_optical_vibration_at_Γ_in_cm⁻¹": 396, "highest_vibration_at_Γ_without_the_longitudinal_shift_in_cm⁻¹": 396, "highest_vibration_at_Γ_with_the_longitudinal_shift_in_cm⁻¹": 634}, "structure": {"cell": {"a": 4.127}, "sites": [["Cr", "4a", 0, 0, 0], ["N", "4b", 0.5, 0.5, 0.5]], "relaxed_in": "r²SCAN+D3", "starting_structure": "a measured one from the Crystallography Open Database"}, "notes_on_the_results": {"notes": ["Perturbation theory here doesn't take r²SCAN+D3 with spin, so the crystal was relaxed again in PBEsol+U, with a U of 2.8 eV on Cr. Its cell is then 1.2% larger, and its gap on the k-mesh is 0.32 eV. In our tests on other crystals, without a U, PBEsol's electronic permittivity was typically 10% above measurement, and more at narrow gaps.", "Electronic permittivity ε∞, with the ions held: 20.28. Well below the gap and above the vibrations, the mean gives a refractive index of 4.503.", "Born charges in e, as means over directions: Cr +4.45, N −4.45.", "Static permittivity, with the ions free and the cell held: 51.8. The ions' part comes from the vibration at 396 cm⁻¹, whose kinetic energy is 79% N and 21% Cr.", "Optical vibrations at Γ, without the longitudinal shift, in cm⁻¹: 396* (×3). Those marked * are infrared-active. With the field that a long polar wave brings, the highest frequency in any direction is 634 cm⁻¹."]}, "run_times": {"this_calculation": ["Our DFT code, PBEsol+U single point, 14 runs (8 atoms, spin-polarised): from 2 s (80 k-points, light settings) to 17 s (120 k-points) on 4 vCPUs, summing to 91 s.", "Our DFT code, PBEsol+U search for the lowest filling of the orbitals, 2 runs (8 atoms, 32 k-points, spin-polarised, light settings): 1 to 2 s each on 4 vCPUs (AMD EPYC).", "Our DFT code, PBEsol+U relaxation (8 atoms, 240 k-points, spin-polarised, 8 steps): 54 s on 4 vCPUs (AMD EPYC).", "Our DFT code, PBEsol+U single point with band energies (8 atoms, 540 k-points, bands at 301 k-points, spin-polarised): 7 s on 16 vCPUs (AMD EPYC).", "Our DFT code, PBEsol+U single point with band energies, 3 runs (8 atoms, 540 k-points, spin-polarised): from 8 s to 11 s (both of those: bands at 10 k-points) on 4 vCPUs (AMD EPYC), summing to 29 s.", "Our DFT code, PBEsol+U DFPT Γ-point phonons, permittivity and Born charges with their ground state (8 atoms, 540 k-points, 6,048-point k-mesh for the field's response in a reduced basis, spin-polarised): 7.0 min on 32 vCPUs (Intel Xeon).", "Together these used 4.0 vCPU-hours."]}}